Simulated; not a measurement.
{"material": "amorphous In₄₇Si₃₀Sn₂₃ oxide", "family": "amorphous oxide semiconductors", "design": {"base": "In", "second": "Sn", "second_percent": 23, "third": "Si", "third_percent": 30, "fourth": null, "fourth_percent": 0}, "nominal_atomic_percent": {"In": 17.0, "O": 63.83, "Si": 10.85, "Sn": 8.32}, "method": "One cell of this glass, which learned potentials quenched from the melt and DFT then relaxed. One cell's values scatter about the glass's. Springs kept the hot anions from pairing. So fast a quench leaves more disorder than a real glass has, and the composition may really crystallise or unmix. VASP then calculated the cells in r²SCAN+rVV10 at one k-point, without spin. A cell counts as relaxed if no force is over 0.15 eV/Å. A learned potential proposes how the ions follow a strain or a field, and directions in which it slides are pinned. That can leave one cell's modulus a fifth too high. The moduli are Voigt's averages, an upper bound. Neighbours are counted within 1.32 times the cation's usual distance to its three nearest anions, and their means are over the cations. The mean bond length averages each kind of bond's median. The formation energy is from the elements' crystals and molecules, whose runs had their own cutoff and k-meshes, with no correction. The electrons' responses are plain r²SCAN's. ε∞ is from our DFT code, by perturbation theory on a 3×3×3 mesh, with the cells as VASP had relaxed them. The ions' part of κ is VASP's, with Born charges from a finite field at one k-point. The spectrum is VASP's, of independent electrons on a 3×3×3 mesh, with the empty bands raised by HSE06's shift. Tauc's line is fitted where α is 30,000 to 200,000 per cm, and no gap is given where it ends well below the cells' lowest transitions. The index is at 633 nm, from our DFT code's ε∞, with that spectrum's dispersion.", "check_against_measurements": {"summary": "Against measurements on dense films and bulk glasses of oxides and oxynitrides, this method's mean error, and its root-mean-square error in a change, were: density 1% low and 5% (45 cases); Young's modulus 18% low and 21% (29 cases); index 1% high and 3% (34 cases); dielectric constant κ 3% low and 37% (76 cases); Tauc gap 13% low and 23% (31 cases, and 1 with no value). Over amorphous materials of all sorts, they were 1% high and 2% for 50 bond lengths, and 1% high and 13% for 53 coordination numbers. No formation energy or thermal conductivity was compared. Those cases had ε∞ from VASP's finite field at one k-point, so the index and κ with our DFT code's ε∞ haven't been compared with measurements.", "properties": {"density": {"bar": "met", "least_change_taken_as_resolved": "12%"}, "Young's modulus": {"bar": "missed, with an error in a change of 21% (23% among films), against a bar of 11% and 64% for predicting no change", "least_change_taken_as_resolved": "26%"}, "refractive index": {"bar": "missed, with an error in a change of 4.1% among films, against a bar of 3.5% and 19% for predicting no change", "least_change_taken_as_resolved": "7%"}, "dielectric constant κ": {"bar": "missed, with an error in a change of 37% (45% among films), against a bar of 15% and 90% for predicting no change", "least_change_taken_as_resolved": "57%"}, "mean bond length": {"bar": "missed, with an error in a change of 2.7% among films, against a bar of 2% and 22% for predicting no change", "least_change_taken_as_resolved": "4%"}, "mean coordination number": {"bar": "missed, with an error in a change of 13% (15% among films), against a bar of 10% and 69% for predicting no change", "least_change_taken_as_resolved": "17%"}}}, "atoms_in_the_cell": {"In": 18, "O": 65, "Si": 11, "Sn": 8}, "density_g_per_cm3": 5.439, "youngs_modulus_gpa": 106.538, "mean_coordination": 5.189, "mean_bond_length_angstrom": 2.019, "formation_energy_ev_per_atom": -2.149, "static_dielectric_constant": 10.687, "refractive_index": 1.921, "bulk_modulus_gpa": 90.559, "shear_modulus_gpa": 40.853, "electronic_dielectric_constant": 3.57, "hse06_gap_between_levels_at_gamma_ev": 3.047, "failures": [], "structure_from_the_learned_potential": {"cubic_cell_side_angstrom": 11.001, "positions_angstrom": {"In": [[8.118, 2.585, 9.595], [1.504, 1.268, 2.279], [6.382, 0.092, 0.557], [8.666, 5.734, 0.627], [2.48, 9.294, 8.271], [1.818, 6.518, 3.192], [5.514, 4.882, 9.511], [0.885, 1.246, 9.516], [10.034, 8.369, 9.578], [5.343, 8.42, 9.978], [1.342, 5.268, 9.603], [2.858, 1.122, 6.36], [8.73, 10.716, 3.62], [7.629, 3.043, 2.129], [8.497, 5.82, 8.529], [5.568, 10.265, 5.473], [9.786, 5.578, 4.058], [0.513, 9.26, 4.95]], "O": [[10.459, 0.862, 2.615], [6.544, 10.12, 9.639], [2.36, 8.224, 4.278], [5.891, 9.061, 0.98], [9.911, 1.416, 10.293], [2.238, 10.464, 2.977], [5.5, 2.913, 2.499], [0.134, 7.05, 4.739], [3.521, 8.074, 1.663], [1.12, 0.045, 0.428], [9.143, 3.815, 8.211], [2.836, 5.097, 4.51], [5.621, 5.035, 4.213], [0.978, 8.953, 9.719], [7.548, 1.027, 8.112], [5.216, 0.942, 4.282], [1.836, 5.681, 7.472], [0.968, 0.371, 5.418], [0.941, 8.577, 6.909], [8.475, 7.181, 10.164], [2.254, 0.362, 8.225], [7.845, 1.589, 3.801], [7.84, 6.545, 4.381], [9.094, 9.992, 8.821], [10.477, 4.917, 6.07], [7.062, 9.569, 7.102], [10.675, 6.434, 8.714], [5.072, 6.508, 10.923], [8.591, 3.932, 3.988], [6.379, 6.667, 8.395], [1.065, 2.922, 1.119], [9.033, 7.227, 6.903], [9.448, 3.783, 1.373], [7.193, 5.188, 2.082], [9.496, 6.891, 2.182], [1.615, 2.966, 6.276], [4.92, 0.444, 7.076], [7.296, 2.955, 6.064], [7.215, 2.001, 0.365], [9.826, 2.144, 5.494], [4.659, 0.578, 1.586], [5.783, 7.206, 2.812], [8.169, 10.769, 1.599], [3.316, 5.427, 1.857], [7.252, 9.466, 4.444], [3.488, 4.651, 10.273], [10.671, 1.279, 7.601], [10.005, 9.123, 0.659], [4.204, 2.863, 6.255], [0.955, 3.302, 8.954], [3.553, 9.526, 10.184], [3.371, 10.196, 5.475], [10.166, 9.168, 3.312], [0.42, 4.904, 2.826], [4.69, 9.397, 3.471], [2.359, 6.861, 10.717], [4.54, 5.441, 7.271], [0.029, 5.262, 0.215], [9.637, 10.466, 5.624], [7.561, 4.662, 10.159], [3.223, 2.294, 3.164], [4.214, 8.039, 8.075], [5.973, 3.024, 8.857], [5.703, 7.578, 5.927], [0.926, 7.923, 1.8]], "Si": [[6.636, 5.983, 3.393], [5.019, 8.443, 2.171], [3.57, 5.948, 0.292], [3.147, 9.605, 3.968], [0.05, 4.134, 1.389], [8.352, 2.652, 4.917], [4.709, 1.488, 2.887], [7.613, 10.412, 8.402], [10.333, 8.246, 1.993], [5.154, 6.948, 7.309], [10.524, 0.735, 6.083]], "Sn": [[2.094, 8.945, 0.405], [7.66, 8.07, 5.781], [10.843, 3.333, 7.253], [2.994, 4.452, 6.414], [4.115, 4.189, 3.256], [5.92, 2.112, 7.152], [9.961, 0.182, 0.808], [0.183, 6.699, 6.772]]}}, "structure_relaxed_by_dft": {"cubic_cell_side_angstrom": 11.005, "positions_angstrom": {"In": [[8.128, 2.587, 9.599], [1.5, 1.266, 2.299], [6.381, 0.096, 0.558], [8.681, 5.727, 0.619], [2.493, 9.304, 8.256], [1.809, 6.512, 3.191], [5.524, 4.886, 9.509], [0.881, 1.249, 9.515], [10.04, 8.373, 9.586], [5.358, 8.429, 9.975], [1.342, 5.277, 9.6], [2.858, 1.12, 6.357], [8.734, 10.724, 3.622], [7.629, 3.041, 2.126], [8.501, 5.822, 8.527], [5.57, 10.256, 5.491], [9.784, 5.58, 4.058], [0.524, 9.268, 4.942]], "O": [[10.461, 0.866, 2.626], [6.555, 10.134, 9.639], [2.369, 8.204, 4.279], [5.896, 9.072, 0.983], [9.917, 1.422, 10.308], [2.221, 10.48, 3.046], [5.506, 2.906, 2.515], [0.131, 7.056, 4.731], [3.514, 8.1, 1.659], [1.131, 0.033, 0.453], [9.144, 3.815, 8.208], [2.84, 5.097, 4.502], [5.627, 5.035, 4.214], [0.985, 8.958, 9.707], [7.561, 1.033, 8.101], [5.18, 0.938, 4.318], [1.829, 5.682, 7.461], [0.96, 0.373, 5.436], [0.952, 8.574, 6.902], [8.474, 7.187, 10.165], [2.248, 0.368, 8.225], [7.833, 1.581, 3.806], [7.841, 6.557, 4.376], [9.112, 10.003, 8.827], [10.471, 4.923, 6.071], [7.077, 9.571, 7.106], [10.677, 6.438, 8.715], [5.079, 6.519, 10.912], [8.599, 3.928, 3.983], [6.393, 6.659, 8.376], [1.075, 2.911, 1.121], [9.041, 7.231, 6.898], [9.453, 3.769, 1.371], [7.198, 5.19, 2.077], [9.496, 6.889, 2.179], [1.611, 2.971, 6.271], [4.922, 0.437, 7.097], [7.278, 2.968, 6.053], [7.207, 2.004, 0.36], [9.81, 2.135, 5.51], [4.658, 0.566, 1.61], [5.768, 7.205, 2.808], [8.168, 10.775, 1.599], [3.336, 5.431, 1.851], [7.254, 9.48, 4.44], [3.5, 4.65, 10.268], [10.669, 1.283, 7.619], [10.004, 9.126, 0.654], [4.202, 2.866, 6.265], [0.955, 3.31, 8.956], [3.565, 9.525, 10.179], [3.369, 10.165, 5.52], [10.167, 9.176, 3.312], [0.418, 4.898, 2.826], [4.692, 9.396, 3.488], [2.359, 6.861, 10.719], [4.535, 5.447, 7.253], [0.033, 5.256, 0.211], [9.633, 10.453, 5.638], [7.565, 4.66, 10.162], [3.218, 2.308, 3.17], [4.226, 8.039, 8.076], [5.98, 3.035, 8.845], [5.714, 7.601, 5.919], [0.924, 7.926, 1.799]], "Si": [[6.637, 5.99, 3.387], [5.016, 8.454, 2.174], [3.58, 5.951, 0.281], [3.153, 9.594, 3.999], [0.054, 4.125, 1.388], [8.347, 2.652, 4.918], [4.701, 1.488, 2.909], [7.628, 10.422, 8.402], [10.331, 8.249, 1.992], [5.161, 6.951, 7.295], [10.513, 0.726, 6.103]], "Sn": [[2.095, 8.947, 0.391], [7.676, 8.084, 5.774], [10.844, 3.336, 7.25], [2.991, 4.453, 6.404], [4.126, 4.199, 3.252], [5.918, 2.109, 7.15], [9.964, 0.181, 0.815], [0.177, 6.708, 6.768]]}}, "run_times": ["r²SCAN response to a field in our DFT code, 4 runs (97 to 102 atoms): 26 to 33 s each on one H100."]}